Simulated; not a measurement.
{"subject": "A step of wet etching: the Si–N bond of Si(OH)₃–NHSiH₃, attacked in water by HF₂⁻, with 3 further water molecules", "context": "The cluster is a free molecule that stands for one site of silicon nitride, with no lattice to hold it. The etchant is met in buffered and dilute HF. Clusters and etchants are crossed systematically, so this needn't be a workable etch, and one step's rate isn't a film's etch rate.", "cluster_smiles": "O[Si:1](O)(O)[NH:2][SiH3]", "etchant_smiles": "[F-:3].F", "numbered_atoms": "1 is the centre, 2 leaves it, and 3 or an atom like it attacks. Protons on N, O, S and halogens are free to move, so the names are of the starting forms.", "total_charge": -1, "method": {"search": "A learned potential (OrbMol-v2), with a correction for the solvent that we fitted to DFT, searched at random for the complexes, intermediates and saddles, with protons passing directly or by way of the other molecules. It kept only paths on which the named etchant breaks the named bond, though a water may bind the centre too, and which leave the cluster's other bonds whole. So an attack by another of the molecules, on another bond or on a capping group may be faster. Most of that search ran on a quicker network that we taught to copy the potential, which then refined the lowest. All structures are closed shells, so no path by way of radicals, or of the solid's own electrons and holes, was searched.", "structures_and_vibrations": "B3LYP-D4 in PySCF, in a C-PCM continuum of water with SMD's radii (but at least 2 Å for metals), then converged the lowest candidates, followed each saddle downhill to both its ends by relaxations in short steps, and gave the vibrations, by differences of its forces. Its basis is def2-SVP on H to F, and def2-TZVP on heavier atoms without the main groups' f functions, with diffuse functions on N, chalcogens and halogens. Every structure, vibration and energy here is from DFT or beyond. ", "energies": "Final energies are single points by PySCF, in the def2-TZVPD basis with density fitting, in SMD's continuum of water at 25 °C, with SMD18's radii for Br and I and at least 2 Å for each metal. Elements past Kr have def2's scalar-relativistic core potentials, and there is no other relativity, no spin–orbit coupling and no counterpoise correction. The second continuum is C-PCM, with 1.2 times the van der Waals radii (1.32 Å for H, and at least 2.4 Å for metals) and no surface tensions. The values in a vacuum are on the same structures. There most ions with two or more negative charges don't bind their last electrons, which only the basis holds in. CCSD(T) is a composite estimate of its basis limit in a vacuum, with ωB97M-V's solvation energy added: Hartree–Fock in quadruple zeta, MP2's correlation extrapolated from triple and quadruple zeta (both by PySCF), and Psi4's DLPNO-CCSD(T) less its local MP2 in triple zeta, with its normal cut-offs, but for a tight one on pairs and looser ones on triples. The bases are jun-cc-pV(n+d)Z for H, B to F and Al to Cl, cc-pwCVnZ for the d block, and aug-cc-pwCVnZ less its highest diffuse shell for the heavier p block, with core potentials from Cu on. The d block's outer cores and the heavier p block's d shells are correlated, and other cores are frozen. On 14 small reactions of ours, the local approximation was 0.014 eV (0.6% of their mean size) from canonical CCSD(T) on average, and at most 0.04 eV (3%), and bound every complex a little too weakly.", "charges_and_bond_orders": "Charges, Wiberg's bond orders (both in intrinsic atomic orbitals) and frontier levels are ωB97M-V's in SMD. Atoms are numbered by their lines in that point's own structure, and angles are in degrees.", "free_energies": "A free energy adds to each method's energy the zero-point and thermal terms of a rigid rotor and harmonic oscillator, with Grimme's free-rotor entropy for soft modes, at 1 mol/L. Each state is the lowest arrangement that was found for it, with no symmetry number or entropy of conformers, so values are for one bond. Changes of conformer and of hydrogen bonds, the moves of protons away from an intermediate's centre or within the reactants' and products' complexes, and a metal's uptake of water are all taken to be fast.", "barriers_and_rates": "The barrier is the largest rise in free energy along the path, from the separate reactants, their complex, or any intermediate that is reached before that rise's top. B3LYP-D4, with estimated thermal terms, judges which minima off the path are so reached. But where such a minimum seemed deep enough to raise the barrier, and its way in lay within about 30 kJ/mol of that top, ωB97M-V at 25 °C settles it for all methods. Every method's barrier is along the path that is lowest by ωB97M-V, which needn't be its own lowest. Rates are Eyring's, with no tunnelling or recrossing. The continuum is that of pure water at 25 °C at every temperature, which is a rough stand-in for a hot or concentrated bath, and its own entropy is counted in the energy. Bringing molecules together costs a gas's entropy here, so a barrier from the separate reactants probably grows too fast with temperature, by roughly 15 kJ/mol in 100 K, and these rates give no reliable activation energy."}, "known_errors": "These calculations missed their check against measurements, in every method. On 31 measured rates of molecules in water, ωB97M-V's barriers are 13 kJ/mol (17%) off on average, which is over a hundredfold in rate. It orders 49 of 53 clearly different pairs of molecules' rates rightly, but its differences are about as far off as the measured ones are large. Against 19 etch rates of Si, Ge and their compounds, each taken as one site's barrier, it's 27 kJ/mol (30%) off, and orders only 16 of 21 clear pairs rightly, so it doesn't predict selectivities. Its 22 activation energies are 30 kJ/mol (51%) too low on average. No molecule tested an oxidation, fluoride's attack on Si, or any bond of Si or Ge but Si–O, and nothing tested HfO₂, ZrO₂, a low-k film or any III–V compound but AlN. For Si–N bonds, ωB97M-V's barriers are 38 kJ/mol (40%) too low on average against six etch rates of silicon nitride, and they wrongly make it faster than silica in dilute HF. In our own tests, three new searches in place of the one, with an earlier and less thorough way of following them up, moved 102 barriers by 4 kJ/mol (6%) on average, 13 of them by over 10, and by at most 26. Converging and vibrating the structures again in a triple-zeta basis on every atom moved 21 smaller cases' barriers by 1.2 kJ/mol (1.4%) on average, and by at most 4. The forces leave out the grid's response. Adding it, on a finer grid, moved 34 structures' free energies by 0.3 kJ/mol on average (0.4% of a typical barrier), and by at most 3.", "separate_reactants": {"about": "The zero of every level is the cluster alone at 1 mol/L, and the etchant together with its waters at 1 mol/L, each in the continuum. The etchant's waters are arranged as in a further search, for forms with fewer hydrogen bonds, whose softer vibrations lower the free energy. ", "cluster": {"centre": "Si2", "centre's_charge": 1.91, "centre's_neighbours": [{"atoms": "Si2–N5", "group": "NH(Si), which leaves", "length_ang": 1.702, "bond_order": 0.78, "charge": -1.22, "hydrogen_bonds_accepted": 0}, {"atoms": "Si2–O1", "group": "OH", "length_ang": 1.643, "bond_order": 0.74, "charge": -0.91, "hydrogen_bonds_accepted": 0, "angle_from_the_leaving_atom": 114}, {"atoms": "Si2–O3", "group": "OH", "length_ang": 1.643, "bond_order": 0.74, "charge": -0.91, "hydrogen_bonds_accepted": 0, "angle_from_the_leaving_atom": 103}, {"atoms": "Si2–O4", "group": "OH", "length_ang": 1.643, "bond_order": 0.74, "charge": -0.91, "hydrogen_bonds_accepted": 0, "angle_from_the_leaving_atom": 115}], "highest_filled_eV": -9.897, "lowest_empty_eV": 0.642}, "etchant_with_its_waters": {"molecules": "HF₂⁻ + 3 H₂O", "highest_filled_eV": -11.33, "imaginary_modes_counted_as_real_per_cm": ["52i"]}}, "mechanism": "associative: the centre takes a new group, and the bond breaks afterwards", "lowest_path_found": [{"point": "the reactants' complex", "molecules": "Si₂H₇NO₃ + HF₂⁻ + 3 H₂O", "free_energy_at_25_C_kJ_per_mol": {"ωB97M-V": 19.7, "PBE0-D3(BJ)": 13.3, "r²SCAN-D4": 7.7, "LC-ωPBE-D3(BJ)": 24.8, "CCSD(T)": 25.1, "ωB97M-V in C-PCM": 11.6}, "energy_without_thermal_terms_by_ωB97M-V_kJ_per_mol": -59.2, "centre": "Si2", "centre's_charge": 1.88, "centre's_neighbours": [{"atoms": "Si2–N5", "group": "NH(Si), which leaves", "length_ang": 1.708, "bond_order": 0.77, "charge": -1.21, "hydrogen_bonds_accepted": 0}, {"atoms": "Si2–O1", "group": "OH", "length_ang": 1.64, "bond_order": 0.77, "charge": -0.94, "hydrogen_bonds_accepted": 0, "angle_from_the_leaving_atom": 109}, {"atoms": "Si2–O3", "group": "OH", "length_ang": 1.636, "bond_order": 0.76, "charge": -0.94, "hydrogen_bonds_accepted": 0, "angle_from_the_leaving_atom": 104}, {"atoms": "Si2–O4", "group": "OH", "length_ang": 1.653, "bond_order": 0.72, "charge": -0.91, "hydrogen_bonds_accepted": 1, "angle_from_the_leaving_atom": 113}]}, {"point": "saddle 1", "what": "Between the two ends of its descents, Si2–F8 forms and H21 moves from O9 to F7.", "unstable_mode_per_cm": "146i", "that_mode_mostly_changes": ["Si2–F8"], "free_energy_at_25_C_kJ_per_mol": {"ωB97M-V": 54.6, "PBE0-D3(BJ)": 55.7, "r²SCAN-D4": 43.0, "LC-ωPBE-D3(BJ)": 62.4, "CCSD(T)": 67.5, "ωB97M-V in C-PCM": 52.8}, "energy_without_thermal_terms_by_ωB97M-V_kJ_per_mol": -24.9, "centre": "Si2", "centre's_charge": 1.86, "centre's_neighbours": [{"atoms": "Si2–N5", "group": "NH(Si), which leaves", "length_ang": 1.714, "bond_order": 0.77, "charge": -1.19, "hydrogen_bonds_accepted": 0}, {"atoms": "Si2–O1", "group": "OH", "length_ang": 1.665, "bond_order": 0.72, "charge": -0.93, "hydrogen_bonds_accepted": 0, "angle_from_the_leaving_atom": 122}, {"atoms": "Si2–O3", "group": "OH", "length_ang": 1.688, "bond_order": 0.66, "charge": -0.95, "hydrogen_bonds_accepted": 0, "angle_from_the_leaving_atom": 98}, {"atoms": "Si2–O4", "group": "OH", "length_ang": 1.664, "bond_order": 0.7, "charge": -0.91, "hydrogen_bonds_accepted": 1, "angle_from_the_leaving_atom": 118}, {"atoms": "Si2–F8", "group": "F", "length_ang": 2.211, "bond_order": 0.2, "charge": -0.66, "hydrogen_bonds_accepted": 1, "angle_from_the_leaving_atom": 79}], "other_changing_bonds": [{"atoms": "F7–H21", "length_ang": 1.123, "bond_order": 0.42}, {"atoms": "O9–H21", "length_ang": 1.23, "bond_order": 0.4}], "other_imaginary_modes_counted_as_real_per_cm": ["13i"]}, {"point": "intermediate 1", "what": "an adduct", "molecules": "Si₂H₇NO₃F⁻ + HF + 3 H₂O", "free_energy_at_25_C_kJ_per_mol": {"ωB97M-V": 38.8, "PBE0-D3(BJ)": 38.9, "r²SCAN-D4": 30.0, "LC-ωPBE-D3(BJ)": 44.2, "CCSD(T)": 43.9, "ωB97M-V in C-PCM": 32.6}, "energy_without_thermal_terms_by_ωB97M-V_kJ_per_mol": -47.8, "centre": "Si2", "centre's_charge": 1.86, "centre's_neighbours": [{"atoms": "Si2–N5", "group": "NH(Si), which leaves", "length_ang": 1.755, "bond_order": 0.7, "charge": -1.18, "hydrogen_bonds_accepted": 1}, {"atoms": "Si2–O1", "group": "OH", "length_ang": 1.68, "bond_order": 0.7, "charge": -0.92, "hydrogen_bonds_accepted": 0, "angle_from_the_leaving_atom": 122}, {"atoms": "Si2–O3", "group": "OH", "length_ang": 1.782, "bond_order": 0.52, "charge": -0.85, "hydrogen_bonds_accepted": 1, "angle_from_the_leaving_atom": 93}, {"atoms": "Si2–O4", "group": "OH", "length_ang": 1.7, "bond_order": 0.66, "charge": -0.88, "hydrogen_bonds_accepted": 1, "angle_from_the_leaving_atom": 120}, {"atoms": "Si2–F7", "group": "F", "length_ang": 1.746, "bond_order": 0.45, "charge": -0.65, "hydrogen_bonds_accepted": 0, "angle_from_the_leaving_atom": 88}]}, {"point": "saddle 2", "what": "Between the two ends of its descents, H20 moves from F7 to O9 and H21 moves from O9 to N5.", "unstable_mode_per_cm": "863i", "that_mode_mostly_changes": ["N5–H21", "O9–H21"], "free_energy_at_25_C_kJ_per_mol": {"ωB97M-V": 66.3, "PBE0-D3(BJ)": 60.8, "r²SCAN-D4": 45.4, "LC-ωPBE-D3(BJ)": 69.0, "CCSD(T)": 76.8, "ωB97M-V in C-PCM": 66.6}, "energy_without_thermal_terms_by_ωB97M-V_kJ_per_mol": -24.7, "centre": "Si2", "centre's_charge": 1.87, "centre's_neighbours": [{"atoms": "Si2–N5", "group": "NH(Si), which leaves", "length_ang": 1.823, "bond_order": 0.58, "charge": -1.09, "hydrogen_bonds_accepted": 1}, {"atoms": "Si2–O1", "group": "OH", "length_ang": 1.681, "bond_order": 0.71, "charge": -0.92, "hydrogen_bonds_accepted": 0, "angle_from_the_leaving_atom": 121}, {"atoms": "Si2–O3", "group": "OH", "length_ang": 1.736, "bond_order": 0.58, "charge": -0.97, "hydrogen_bonds_accepted": 0, "angle_from_the_leaving_atom": 91}, {"atoms": "Si2–O4", "group": "OH", "length_ang": 1.687, "bond_order": 0.69, "charge": -0.9, "hydrogen_bonds_accepted": 1, "angle_from_the_leaving_atom": 116}, {"atoms": "Si2–F8", "group": "F", "length_ang": 1.751, "bond_order": 0.46, "charge": -0.67, "hydrogen_bonds_accepted": 0, "angle_from_the_leaving_atom": 87}], "other_changing_bonds": [{"atoms": "N5–H21", "length_ang": 1.365, "bond_order": 0.37}, {"atoms": "F7–H20", "length_ang": 1.405, "bond_order": 0.22}, {"atoms": "O9–H20", "length_ang": 1.046, "bond_order": 0.62}, {"atoms": "O9–H21", "length_ang": 1.171, "bond_order": 0.47}]}, {"point": "intermediate 2", "what": "an adduct", "molecules": "Si₂H₈NO₃F + F⁻ + 3 H₂O", "free_energy_at_25_C_kJ_per_mol": {"ωB97M-V": 5.4, "PBE0-D3(BJ)": 9.0, "r²SCAN-D4": -1.5, "LC-ωPBE-D3(BJ)": 10.1, "CCSD(T)": 9.9, "ωB97M-V in C-PCM": 9.7}, "energy_without_thermal_terms_by_ωB97M-V_kJ_per_mol": -86.8, "centre": "Si2", "centre's_charge": 1.9, "centre's_neighbours": [{"atoms": "Si2–N5", "group": "NH₂(Si), which leaves", "length_ang": 1.991, "bond_order": 0.41, "charge": -0.95, "hydrogen_bonds_accepted": 0}, {"atoms": "Si2–O1", "group": "OH", "length_ang": 1.65, "bond_order": 0.75, "charge": -0.94, "hydrogen_bonds_accepted": 0, "angle_from_the_leaving_atom": 93}, {"atoms": "Si2–O3", "group": "OH", "length_ang": 1.683, "bond_order": 0.66, "charge": -0.89, "hydrogen_bonds_accepted": 1, "angle_from_the_leaving_atom": 85}, {"atoms": "Si2–O4", "group": "OH", "length_ang": 1.673, "bond_order": 0.7, "charge": -0.92, "hydrogen_bonds_accepted": 0, "angle_from_the_leaving_atom": 85}, {"atoms": "Si2–F7", "group": "F", "length_ang": 1.707, "bond_order": 0.51, "charge": -0.65, "hydrogen_bonds_accepted": 0, "angle_from_the_leaving_atom": 175}]}, {"point": "saddle 3", "what": "Between the two ends of its descents, Si2–N5 breaks.", "unstable_mode_per_cm": "77i", "that_mode_mostly_changes": ["Si2–N5"], "free_energy_at_25_C_kJ_per_mol": {"ωB97M-V": 12.6, "PBE0-D3(BJ)": 18.8, "r²SCAN-D4": 4.5, "LC-ωPBE-D3(BJ)": 24.1, "CCSD(T)": 18.5, "ωB97M-V in C-PCM": 13.6}, "energy_without_thermal_terms_by_ωB97M-V_kJ_per_mol": -65.4, "centre": "Si2", "centre's_charge": 1.97, "centre's_neighbours": [{"atoms": "Si2–N5", "group": "NH₂(Si), which leaves", "length_ang": 2.8, "bond_order": 0.09, "charge": -1.01, "hydrogen_bonds_accepted": 0}, {"atoms": "Si2–O1", "group": "OH", "length_ang": 1.612, "bond_order": 0.8, "charge": -0.93, "hydrogen_bonds_accepted": 1, "angle_from_the_leaving_atom": 78}, {"atoms": "Si2–O3", "group": "OH", "length_ang": 1.643, "bond_order": 0.72, "charge": -0.89, "hydrogen_bonds_accepted": 1, "angle_from_the_leaving_atom": 77}, {"atoms": "Si2–O4", "group": "OH", "length_ang": 1.637, "bond_order": 0.75, "charge": -0.91, "hydrogen_bonds_accepted": 0, "angle_from_the_leaving_atom": 76}, {"atoms": "Si2–F7", "group": "F", "length_ang": 1.635, "bond_order": 0.59, "charge": -0.6, "hydrogen_bonds_accepted": 0, "angle_from_the_leaving_atom": 178}]}, {"point": "the products' complex", "molecules": "SiH₃O₃F + SiH₅N + F⁻ + 3 H₂O", "free_energy_at_25_C_kJ_per_mol": {"ωB97M-V": -25.0, "PBE0-D3(BJ)": -29.9, "r²SCAN-D4": -40.8, "LC-ωPBE-D3(BJ)": -18.7, "CCSD(T)": -23.4, "ωB97M-V in C-PCM": -27.6}, "energy_without_thermal_terms_by_ωB97M-V_kJ_per_mol": -99.7, "centre": "Si2", "centre's_charge": 1.98, "centre's_neighbours": [{"atoms": "Si2–N5", "group": "NH₂(Si), which leaves", "length_ang": 3.698, "bond_order": 0, "charge": -1.0, "hydrogen_bonds_accepted": 1}, {"atoms": "Si2–O1", "group": "OH", "length_ang": 1.621, "bond_order": 0.79, "charge": -0.95, "hydrogen_bonds_accepted": 0}, {"atoms": "Si2–O3", "group": "OH", "length_ang": 1.618, "bond_order": 0.79, "charge": -0.96, "hydrogen_bonds_accepted": 0}, {"atoms": "Si2–O4", "group": "OH", "length_ang": 1.625, "bond_order": 0.77, "charge": -0.95, "hydrogen_bonds_accepted": 0}, {"atoms": "Si2–F7", "group": "F", "length_ang": 1.618, "bond_order": 0.6, "charge": -0.6, "hydrogen_bonds_accepted": 0}]}], "barrier": {"at_25_C_kJ_per_mol": {"ωB97M-V": 66.3, "PBE0-D3(BJ)": 60.8, "r²SCAN-D4": 45.4, "LC-ωPBE-D3(BJ)": 69.0, "CCSD(T)": 76.8, "ωB97M-V in C-PCM": 66.6}, "range_over_the_methods_kJ_per_mol": 31.4, "that_range_as_percent_of_ωB97M-V's_barrier": 47, "by_ωB97M-V_it_runs": "from the separate reactants to saddle 2", "its_parts_by_ωB97M-V_kJ_per_mol": {"energy_in_a_vacuum": -64.6, "the_continuum": 39.9, "zero_point_energy": 19.6, "thermal_enthalpy": -12.6, "minus_T_times_entropy": 84.0}, "the_same_rise_by_the_structures'_B3LYP-D4_kJ_per_mol": 72.3}, "rates": [{"celsius": 25, "barrier_by_ωB97M-V_kJ_per_mol": 66.3, "log10_of_the_rate_per_second_with_1_mol_per_L_of_etchant": {"ωB97M-V": 1.2, "PBE0-D3(BJ)": 2.1, "r²SCAN-D4": 4.8, "LC-ωPBE-D3(BJ)": 0.7, "CCSD(T)": -0.7, "ωB97M-V in C-PCM": 1.1}, "log10_of_the_dilute_rate_constant_from_the_separate_reactants_by_ωB97M-V_L_per_mol_s": 1.2}, {"celsius": 80, "barrier_by_ωB97M-V_kJ_per_mol": 80.7, "log10_of_the_rate_per_second_with_1_mol_per_L_of_etchant": {"ωB97M-V": 0.9, "PBE0-D3(BJ)": 1.8, "r²SCAN-D4": 4.0, "LC-ωPBE-D3(BJ)": 0.5, "CCSD(T)": -0.6, "ωB97M-V in C-PCM": 0.9}}], "another_path": {"mechanism": "associative: the centre takes a new group, and the bond breaks afterwards", "points": ["the reactants' complex", {"point": "saddle 4", "what": "Between the two ends of its descents, Si2–F7 forms.", "unstable_mode_per_cm": "190i", "that_mode_mostly_changes": ["Si2–F7"], "free_energy_at_25_C_kJ_per_mol": {"ωB97M-V": 73.5, "PBE0-D3(BJ)": 72.3, "r²SCAN-D4": 61.5, "LC-ωPBE-D3(BJ)": 77.8, "CCSD(T)": 84.2, "ωB97M-V in C-PCM": 71.2}, "energy_without_thermal_terms_by_ωB97M-V_kJ_per_mol": -18.8, "centre": "Si2", "centre's_charge": 1.89, "centre's_neighbours": [{"atoms": "Si2–N5", "group": "NH₂(Si), which leaves", "length_ang": 1.829, "bond_order": 0.54, "charge": -0.99, "hydrogen_bonds_accepted": 0}, {"atoms": "Si2–O1", "group": "OH", "length_ang": 1.629, "bond_order": 0.8, "charge": -0.92, "hydrogen_bonds_accepted": 0, "angle_from_the_leaving_atom": 113}, {"atoms": "Si2–O3", "group": "OH", "length_ang": 1.653, "bond_order": 0.71, "charge": -0.95, "hydrogen_bonds_accepted": 0, "angle_from_the_leaving_atom": 99}, {"atoms": "Si2–O4", "group": "OH", "length_ang": 1.639, "bond_order": 0.77, "charge": -0.91, "hydrogen_bonds_accepted": 0, "angle_from_the_leaving_atom": 114}, {"atoms": "Si2–F7", "group": "F", "length_ang": 2.302, "bond_order": 0.18, "charge": -0.74, "hydrogen_bonds_accepted": 1, "angle_from_the_leaving_atom": 76}]}, "intermediate 2", "saddle 3", "the products' complex"], "barrier_at_25_C_kJ_per_mol": {"ωB97M-V": 73.5, "PBE0-D3(BJ)": 72.3, "r²SCAN-D4": 61.5, "LC-ωPBE-D3(BJ)": 77.8, "CCSD(T)": 84.2, "ωB97M-V in C-PCM": 71.2}}, "net_reaction": {"about": "That bond's reaction with the neutral reagent, between separate molecules in the continuum with no explicit water, each at 1 mol/L but for water, which is pure. Against eight measured equilibria, ωB97M-V's net reactions are 28 kJ/mol (109%) too favourable for the four in which HF replaces a borate's OH, and 6 (47%) off on average for the rest. Against the NBS tables (Wagman et al., J. Phys. Chem. Ref. Data 11, Suppl. 2, 1982), ωB97M-V in SMD hydrates a lone HF 14 kJ/mol (43%) too weakly, and a water 4 kJ/mol (16%) too strongly, which by itself makes the side with HF too high.", "smiles": "F + O[Si](O)(O)N[SiH3] >> N[SiH3] + O[Si](O)(O)F", "free_energy_at_25_C_kJ_per_mol": {"ωB97M-V": -71.6, "PBE0-D3(BJ)": -68.0, "r²SCAN-D4": -76.7, "LC-ωPBE-D3(BJ)": -66.6, "CCSD(T)": -71.5, "ωB97M-V in C-PCM": -73.3}, "energy_without_thermal_terms_by_ωB97M-V_kJ_per_mol": -62.4}, "starts_in_the_search": 9238, "series": ["Si–NHSiH₃, with NH₂ or OH on the centre, in which what changes is the number of OH groups on the centre", "Si–NHSiH₃, with OH or F on the centre, in which what changes is the number of F groups on the centre", "Si(OH)–NHSiH₃, with OH or NHSiH₃ on the centre, in which what changes is the number of NHSiH₃ groups on the centre", "Si(OH)₃ bound to N, in which what changes is the group that leaves", "Si(OH)₃ bound to SiH₃ through a bridge, in which what changes is the bridge", "Si(OH)₃–NHSiH₃ with each etchant"], "structures_ang": {"the separate cluster": ["O 0.000 -0.064 -2.437", "Si -0.489 0.270 -0.905", "O 0.130 1.678 -0.326", "O -2.114 0.338 -1.137", "N 0.019 -0.865 0.258", "Si 0.918 -0.615 1.723", "H 0.947 -0.204 -2.588", "H -0.049 2.507 -0.793", "H -2.675 0.465 -0.358", "H -0.240 -1.836 0.075", "H 2.266 -0.049 1.460", "H 1.068 -1.937 2.377", "H 0.219 0.311 2.650"], "the reactants' complex": ["O -0.545 1.200 -1.515", "Si 0.586 0.226 -0.834", "O 1.396 0.905 0.415", "O -0.171 -1.139 -0.290", "N 1.800 -0.088 -1.993", "Si 3.520 0.037 -1.837", "F -2.413 1.840 1.984", "F -2.847 1.352 -0.232", "O 0.056 0.916 2.754", "O -2.839 -1.282 -0.584", "O -0.006 -1.829 2.376", "H -1.417 1.297 -1.056", "H 0.932 0.962 1.295", "H -1.145 -1.246 -0.465", "H 1.473 -0.398 -2.909", "H 3.974 1.435 -1.616", "H 4.119 -0.461 -3.100", "H 4.037 -0.775 -0.705", "H -2.617 1.620 0.973", "H -0.042 -0.064 2.779", "H -0.836 1.252 2.520", "H -2.988 -0.311 -0.478", "H -3.142 -1.490 -1.481", "H -0.826 -2.297 2.596", "H -0.060 -1.664 1.404"], "saddle 1": ["O 0.085 -2.207 -1.299", "Si -0.209 -0.592 -1.580", "O -1.089 -0.756 -3.012", "O -1.364 0.025 -0.554", "N 1.002 0.472 -2.164", "Si 2.353 1.158 -1.338", "F -0.256 1.059 3.438", "F 1.125 -0.435 0.177", "O 0.120 -1.018 2.402", "O -0.725 2.168 1.021", "O -2.254 -1.747 1.327", "H 0.628 -2.336 -0.507", "H -1.856 -1.343 -2.966", "H -1.086 0.762 0.048", "H 0.882 0.764 -3.133", "H 3.427 0.216 -0.935", "H 2.021 2.044 -0.192", "H 2.979 2.059 -2.356", "H 0.564 -0.788 1.515", "H -0.775 -1.364 2.137", "H -0.075 0.055 2.970", "H -0.551 1.845 1.936", "H 0.143 2.455 0.696", "H -2.056 -1.112 0.593", "H -3.032 -1.383 1.777"], "intermediate 1": ["O -2.747 -0.526 0.796", "Si -1.223 -0.153 0.196", "O -0.605 -1.617 1.003", "O -0.811 -0.728 -1.349", "N -0.109 0.892 1.060", "Si -0.231 2.620 1.138", "F -1.855 1.267 -0.601", "F -1.770 -3.693 1.136", "O 2.383 0.509 -0.438", "O 2.068 -2.088 0.418", "O 1.011 0.613 -2.874", "H -3.422 0.113 0.528", "H 0.348 -1.810 0.838", "H -0.442 -1.623 -1.340", "H 0.339 0.461 1.868", "H 0.762 3.074 2.150", "H 0.116 3.266 -0.152", "H -1.561 3.129 1.567", "H -1.273 -2.777 1.066", "H 2.059 0.587 -1.364", "H 1.576 0.713 0.090", "H 2.134 -2.714 -0.319", "H 2.285 -1.205 0.027", "H 0.695 1.508 -3.066", "H 0.272 0.180 -2.378"], "saddle 2": ["O -1.323 2.697 -0.556", "Si -0.937 1.096 -0.220", "O 0.715 1.571 0.022", "O -1.154 0.419 1.310", "N -0.437 -0.048 -1.549", "Si 0.748 0.520 -2.735", "F 2.271 -0.599 0.933", "F -2.593 0.642 -0.561", "O 0.662 -1.963 -0.304", "O -1.408 -2.294 1.371", "O 0.997 0.174 3.056", "H -2.255 2.810 -0.789", "H 1.310 0.860 0.332", "H -0.383 0.476 1.920", "H -1.252 -0.460 -2.013", "H 2.120 0.241 -2.261", "H 0.599 1.962 -3.037", "H 0.508 -0.253 -3.979", "H -1.439 -1.304 1.429", "H 1.388 -1.451 0.249", "H 0.138 -1.109 -0.910", "H -1.217 -2.597 2.272", "H -0.034 -2.256 0.350", "H 1.402 0.997 3.367", "H 1.574 -0.131 2.301"], "intermediate 2": ["O 0.157 -0.003 -2.469", "Si -0.021 1.347 -1.538", "O -1.434 1.555 -0.646", "O 1.276 2.388 -1.353", "N 0.671 0.450 0.099", "Si 0.430 1.325 1.654", "F -0.647 2.239 -2.853", "F -0.391 -2.125 0.594", "O 0.632 -2.232 2.992", "O -2.693 -0.878 0.170", "O 0.923 -2.478 -1.594", "H 0.045 -1.705 3.553", "H -2.109 2.085 -1.096", "H 1.299 3.100 -2.009", "H 1.671 0.276 -0.052", "H 0.386 2.779 1.416", "H -0.826 0.836 2.254", "H 1.577 0.999 2.531", "H 0.444 -2.446 -0.718", "H 0.250 -0.496 0.210", "H 0.220 -2.193 2.087", "H -2.347 -0.006 -0.107", "H -1.871 -1.400 0.348", "H 1.861 -2.562 -1.369", "H 0.495 -0.855 -2.102"], "saddle 3": ["O 0.408 -1.449 1.063", "Si -0.165 -1.969 -0.350", "O -1.698 -1.499 -0.709", "O 0.915 -1.896 -1.577", "N 0.122 0.777 -0.815", "Si -0.754 1.354 -2.191", "F -0.331 -3.582 -0.135", "F -0.368 0.643 2.173", "O 3.037 -0.259 1.053", "O -2.811 0.427 1.154", "O 1.829 2.039 2.157", "H 0.071 -0.596 1.516", "H -2.346 -2.209 -0.839", "H 1.096 -2.726 -2.044", "H 1.140 0.784 -0.870", "H -2.194 1.388 -1.850", "H -0.525 0.439 -3.337", "H -0.362 2.721 -2.642", "H -0.158 1.123 0.104", "H 2.718 0.597 1.418", "H 2.218 -0.790 1.002", "H -1.945 0.582 1.604", "H -2.571 -0.201 0.446", "H 1.722 2.736 1.492", "H 0.952 1.565 2.177"], "the products' complex": ["O 1.426 0.101 -1.427", "Si 1.790 1.343 -0.450", "O 0.595 1.718 0.575", "O 3.244 1.130 0.242", "N -1.174 -0.654 -1.400", "Si -2.209 0.469 -2.240", "F 2.009 2.672 -1.347", "F -0.881 -0.120 1.462", "O -3.401 0.620 1.354", "O 3.334 -0.970 1.895", "O 0.866 -2.045 1.530", "H 0.459 -0.193 -1.489", "H -0.004 0.990 0.947", "H 3.327 0.364 0.877", "H -1.232 -1.627 -1.708", "H -1.889 1.829 -1.747", "H -3.665 0.226 -2.054", "H -1.903 0.369 -3.688", "H -1.239 -0.629 -0.373", "H -2.458 0.316 1.401", "H -3.859 -0.076 0.861", "H 2.431 -1.377 1.804", "H 3.402 -0.709 2.826", "H 0.175 -1.326 1.512", "H 0.855 -2.422 0.637"], "saddle 4": ["O -1.532 0.417 1.084", "Si -1.359 0.446 -0.535", "O -1.035 2.035 -0.851", "O -2.610 0.226 -1.571", "N 0.218 -0.298 -1.084", "Si 0.939 0.277 -2.644", "F -1.736 -1.820 -0.382", "F 1.951 0.303 0.755", "O 1.497 -1.684 2.372", "O 1.126 2.775 0.673", "O -1.246 -2.108 2.132", "H -1.515 -0.451 1.556", "H -0.308 2.422 -0.303", "H -2.892 -0.704 -1.554", "H 0.949 -0.105 -0.310", "H 1.602 1.564 -2.371", "H -0.148 0.408 -3.633", "H 1.914 -0.757 -3.052", "H 1.697 -0.896 1.794", "H 0.875 3.062 1.563", "H 1.723 -1.404 3.271", "H 0.067 -1.317 -1.083", "H 1.496 1.856 0.787", "H -0.269 -2.027 2.230", "H -1.404 -2.218 1.156"]}, "run_times": ["search by a learned potential (OrbMol-v2) plus a model of solvation (25 atoms): 664 s on 32 vCPUs (AMD EPYC).", "convergence of saddles, with the descents to their ends, by B3LYP-D4 in C-PCM water, in PySCF, 4 runs (25 atoms): 621 to 901 s each on 8 vCPUs (AMD EPYC, Intel Xeon).", "relaxation of the lowest candidates by B3LYP-D4 in C-PCM water, in PySCF, 4 runs (25 atoms): 361 to 456 s each on 8 vCPUs (AMD EPYC, Intel Xeon).", "vibrations by B3LYP-D4 in C-PCM water, in PySCF, 8 runs (25 atoms): 624 to 1,038 s each on 16 vCPUs (AMD EPYC, Intel Xeon).", "search by a learned potential (OrbMol-v2) plus a model of solvation, 2 runs (12 to 13 atoms): 157 to 333 s each on 16 vCPUs (AMD EPYC).", "relaxation of the lowest candidates by B3LYP-D4 in C-PCM water, in PySCF, 5 runs (2 to 13 atoms): 12 to 172 s each on 4 vCPUs (AMD EPYC).", "vibrations by B3LYP-D4 in C-PCM water, in PySCF, 5 runs (2 to 13 atoms): 7 to 272 s each on 4 vCPUs (AMD EPYC).", "search by a learned potential (OrbMol-v2) plus a model of solvation, 3 runs (2 to 8 atoms): 11 to 142 s each on 4 vCPUs (AMD EPYC).", "def2-TZVPD single points in PySCF, in four functionals in SMD water, and in ωB97M-V also in C-PCM and a vacuum, 13 runs (2 to 25 atoms): 11 to 930 s each on 4 vCPUs (AMD EPYC, Intel Xeon)."]}